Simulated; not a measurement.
{"formula": "MnScInTe3", "space_group": "P2_1/m", "property": "electric field gradients and quadrupole couplings", "method": {"name": "r²SCAN+rVV10", "program": "dft", "known_error": "In our tests on 74 crystals, none a known magnet or with a U, 83 quadrupole couplings lay typically 10% from the measured ones, but small ones can be far off, and in four salts with nearly degenerate d orbitals Fe's Mössbauer splittings were mostly 1.6 to 3 times too large."}, "notes": ["The gradients are for atoms at rest. Vzz is the tensor's principal value of largest size. A coupling is the size of eQVzz/h, for the isotope's tabulated quadrupole moment Q (Stone, IAEA, INDC(NDS)-0833, 2021). A site's number counts its element's sites in the structure's order.", "Spin–orbit coupling is left out, which can move the gradients at and beside In and Te. In our tests it moved some heavy elements' by next to nothing, and Bi's in Bi₂Se₃ by over half.", "The gradients are those of the magnetic state, whose order, uneven filling of the orbitals or slight distortion can give a site a gradient or an asymmetry that the structure's symmetry forbids. Where it makes a site's atoms differ, the largest is given. An NQR line leaves out the hyperfine field of that order, which would split it.", "The remaining notes are on the crystal's structure and ground state.", "Without a U, the gap in r²SCAN+rVV10 of a compound with moments on an open d shell can be several times too narrow.", "r²SCAN+rVV10 can choose the wrong magnetic order, or give one to a crystal that really has none."], "caution": "Some of these results are doubtful; see the notes after them.", "structure": {"cell": {"a": 9.071, "b": 4.251, "c": 9.966, "beta": 106.87}, "sites": [["Mn", "2e", 0.0757, 0.25, 0.1008], ["Sc", "2e", 0.6683, 0.25, 0.639], ["In", "2e", 0.2028, 0.25, 0.7211], ["Te", "2e", 0.111, 0.25, 0.3772], ["Te", "2e", 0.5462, 0.25, 0.3377], ["Te", "2e", 0.77, 0.25, 0.9623]], "relaxed_in": "r²SCAN+rVV10", "starting_structure": "a calculated one from the Open Quantum Materials Database"}, "values": {"sites": {"Mn": {"Vzz_1e21_V_per_m2": 0.71, "asymmetry": 0.93, "isotope": "55Mn", "quadrupole_coupling_size_MHz": 5.69, "highest_NQR_line_MHz": 1.52}, "Sc": {"Vzz_1e21_V_per_m2": 0.57, "asymmetry": 0.53, "isotope": "45Sc", "quadrupole_coupling_size_MHz": 3.04, "highest_NQR_line_MHz": 0.633}, "In": {"Vzz_1e21_V_per_m2": 1.93, "asymmetry": 0.2, "Vzz_axis": "towards a neighbouring Te", "isotope": "115In", "quadrupole_coupling_size_MHz": 36.0, "highest_NQR_line_MHz": 5.98}, "Te1": {"Vzz_1e21_V_per_m2": 6.33, "asymmetry": 0.0}, "Te2": {"Vzz_1e21_V_per_m2": -7.67, "asymmetry": 0.41}, "Te3": {"Vzz_1e21_V_per_m2": -3.71, "asymmetry": 0.98}}}, "ground_state": {"method": "r²SCAN+rVV10", "program": "dft", "energy_above_hull_meV_per_atom": 38, "magnetic_order": "antiferromagnetic"}, "notes_on_the_results": {"notes": ["By Löwdin's projections, In's p orbital along the axis of Vzz holds 0.36 electrons, and the two across it 0.39 each on average. These counts move charge from anions to cations, so they compare only between sites with like neighbours, and to about 0.03 electron. In our tests an imbalance of under 0.2 electron followed the gradient poorly.", "Where the asymmetry is near 1, Vzz's sign and axis say little.", "The remaining notes are on the crystal's structure and ground state.", "The crystal's relaxation moved far from the starting structure."]}, "run_times": {"this_property": ["r²SCAN+rVV10 single point with electric field gradients (12 atoms, 120 k-points, spin-polarised): 45 s on 16 vCPUs (AMD EPYC).", "r²SCAN+rVV10 single point (12 atoms, 120 k-points, spin-polarised): 45 s on 16 vCPUs (AMD EPYC).", "Together these used 24 vCPU-minutes."]}}